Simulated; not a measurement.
{"formula": "ZnV2O4", "space_group": "P1", "property": "band gap", "method": {"name": "HSE06, without phonons or spin–orbit coupling", "program": "dft", "known_error": "In our tests on seven magnetic oxides of Ti or V, HSE06's gap was 0.9 to 2.2 eV wider than the measured one."}, "notes": ["Whether the gap is direct is judged in the zone of the magnetic cell, which is twice as large as the crystal's primitive cell and folds its bands.", "Excitations within a partly filled d shell can absorb light far below this gap.", "The remaining notes are on the crystal's structure and ground state.", "r²SCAN+U can choose the wrong magnetic order, or give one to a crystal that really has none.", "With a U, an order of the d orbitals can distort a crystal far more than it really does."], "structure": {"cell": {"a": 5.938, "b": 5.947, "c": 14.606, "alpha": 89.49, "beta": 89.61, "gamma": 60.22}, "sites": [["Zn", "1a", 0, 0, 0], ["Zn", "1a", 0.0014, 0.9967, 0.3777], ["Zn", "1a", 0.3351, 0.3335, 0.0822], ["Zn", "1a", 0.6618, 0.6681, 0.6661], ["Zn", "1a", 0.6654, 0.6669, 0.4204], ["Zn", "1a", 0.9985, 0.0007, 0.7497], ["V", "1a", 0.1629, 0.6658, 0.5423], ["V", "1a", 0.1637, 0.1676, 0.542], ["V", "1a", 0.3283, 0.3371, 0.7095], ["V", "1a", 0.3347, 0.3325, 0.3325], ["V", "1a", 0.3359, 0.8309, 0.2075], ["V", "1a", 0.499, 0.001, 0.8756], ["V", "1a", 0.5006, 0.4984, 0.8749], ["V", "1a", 0.6663, 0.6679, 0.041], ["V", "1a", 0.6676, 0.1649, 0.5426], ["V", "1a", 0.834, 0.8309, 0.2078], ["V", "1a", 0.8366, 0.3342, 0.2084], ["V", "1a", 0.997, 0.5007, 0.8745], ["O", "1a", 0.0056, 0.9936, 0.1355], ["O", "1a", 0.0203, 0.4849, 0.6201], ["O", "1a", 0.1552, 0.165, 0.2859], ["O", "1a", 0.1661, 0.6821, 0.2872], ["O", "1a", 0.1738, 0.6386, 0.7939], ["O", "1a", 0.1857, 0.1725, 0.7955], ["O", "1a", 0.3119, 0.8451, 0.4692], ["O", "1a", 0.325, 0.3428, 0.9485], ["O", "1a", 0.3405, 0.3292, 0.4628], ["O", "1a", 0.3567, 0.8183, 0.9526], ["O", "1a", 0.4759, 0.4918, 0.6239], ["O", "1a", 0.4815, 0.0326, 0.6233], ["O", "1a", 0.5085, 0.9711, 0.1262], ["O", "1a", 0.5244, 0.5034, 0.1278], ["O", "1a", 0.6415, 0.1808, 0.7986], ["O", "1a", 0.6631, 0.6709, 0.2824], ["O", "1a", 0.6701, 0.6597, 0.8017], ["O", "1a", 0.6813, 0.1549, 0.2839], ["O", "1a", 0.8119, 0.8278, 0.9559], ["O", "1a", 0.8236, 0.3623, 0.9579], ["O", "1a", 0.843, 0.31, 0.4657], ["O", "1a", 0.848, 0.838, 0.4654], ["O", "1a", 0.9771, 0.5162, 0.1302], ["O", "1a", 0.9912, 0.0026, 0.6167]], "relaxed_in": "r²SCAN+U (U = 1 eV on V)", "starting_structure": "a calculated one from the Alexandria database"}, "values": {"band_gap_eV": 2.53, "gap_type": "indirect", "least_direct_gap_eV": 2.58, "sizes_of_the_largest_moments_within_atomic_spheres_μB": {"V": 1.53}}, "measured": ["Measured on ZnV2O4 (Fd-3m): ordered moment 0.8 μB (for V).", "Measured on ZnV2O4 (Fd-3m): ordered moment 0.65 μB (for V, in the slightly tetragonal phase below 51 K, at 1.8 K, by neutron diffraction, on a powder)."], "ground_state": {"method": "r²SCAN+U", "program": "dft", "energy_above_hull_meV_per_atom": 25, "band_gap_eV": 1.07, "magnetic_order": "antiferromagnetic"}, "notes_on_the_results": {"notes": ["The remaining notes are on the crystal's structure and ground state.", "The crystal's relaxation began in space group P3m1 with 42 atoms in the primitive cell, and didn't keep that symmetry.", "The crystal lies 25 meV per atom above another structure of this formula, one from the Materials Project in space group I4_1/a."]}, "run_times": {"this_property": ["HSE06 single point with band energies (84 atoms, 6 k-points, bands at 2 k-points, spin-polarised): 5.9 min on 32 vCPUs (AMD EPYC)."]}}